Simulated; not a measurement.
{"formula": "Bi2ZnB2O7", "space_group": "Pba2", "property": "relaxed structure and ground state", "method": {"name": "MS2", "program": "VASP 6.6.1", "in_general": "The crystal is relaxed with density functional theory in VASP, a plane-wave PAW code, using MS2, a meta-GGA functional, with spin. DFT starts from a learned potential's guess (PET-MAD or PET-OMat) where that lies near the starting structure, and from the starting structure too where the guess goes far. A few collinear magnetic orders are tried wherever a moment survives, and the relaxation keeps the starting symmetry unless such an order lowers it. All this is at 0 K, for perfectly ordered crystals, without zero-point energy, spin–orbit coupling, a Hubbard U or long-range dispersion forces. VASP gives the energies, forces and stresses, and our own optimiser moves the atoms and the cell, with the stress corrected for the finite cutoff. In our tests, runs on one structure settled in states up to 0.17 eV per atom apart, and volumes were up to 8% too small.", "caveats": ["Spin–orbit coupling, which is left out, may narrow this gap. In our tests on 266 insulators with bismuth, pooled over methods from PBE and r²SCAN to hybrids and G₀W₀, it took 0.45 eV off the gap in the median, and up to 1.7."]}, "structure": {"cell": {"a": 10.796, "b": 10.962, "c": 4.893}, "sites": [["Bi", "4c", 0.0142, 0.1865, 0], ["Bi", "4c", 0.179, 0.5303, -0.003], ["Zn", "4c", 0.2415, 0.2582, 0.5097], ["B", "4c", 0.0141, 0.6274, 0.4534], ["B", "4c", 0.1157, 0.979, 0.4983], ["O", "2a", 0, 0, 0.6239], ["O", "2b", 0, 0.5, 0.3597], ["O", "4c", 0.0199, 0.64, 0.7499], ["O", "4c", 0.0877, 0.2988, 0.3293], ["O", "4c", 0.1291, 0.6734, 0.3111], ["O", "4c", 0.1346, 0.0207, 0.2418], ["O", "4c", 0.1972, 0.9143, 0.6496], ["O", "4c", 0.1998, 0.1731, 0.8418]], "relaxed_in": "MS2", "starting_structure": "a measured one from the Crystallography Open Database", "before_relaxation": {"space_group": "Pba2", "cell": {"a": 10.823, "b": 11.016, "c": 4.884}, "sites": [["Bi", "4c", 0.0155, 0.1881, 0], ["Bi", "4c", 0.1813, 0.5331, 0.002], ["Zn", "4c", 0.2403, 0.2593, 0.5101], ["B", "4c", 0.0143, 0.626, 0.4534], ["B", "4c", 0.1162, 0.9792, 0.4934], ["O", "2a", 0, 0, 0.6204], ["O", "2b", 0, 0.5, 0.3654], ["O", "4c", 0.0214, 0.6423, 0.7556], ["O", "4c", 0.0863, 0.3003, 0.3263], ["O", "4c", 0.1303, 0.672, 0.3135], ["O", "4c", 0.1362, 0.0229, 0.2442], ["O", "4c", 0.1957, 0.912, 0.6478], ["O", "4c", 0.1997, 0.1749, 0.8457]]}}, "values": {"volume_Å3_per_atom": 12.06, "density_g_per_cm3": 7.08, "formation_energy_eV_per_atom": -1.8, "band_gap_eV": 2.56, "least_direct_gap_eV": 2.75, "magnetic_order": "none"}, "measured": ["Measured at an unlisted temperature: a = 10.823 Å, b = 11.016 Å and c = 4.884 Å (Li et al., Crystal Growth & Design, 2009; COD 4509555). The relaxed volume is 0.6% smaller. In the measured cell, the relaxed fractional coordinates put every atom within 0.05 Å of its measured place."], "notes_on_the_results": {"notes": ["Relaxed Bi₂ZnB₂O₇: space group Pba2, 48 atoms in the primitive cell, 12.06 Å³ per atom, 7.08 g/cm³", "Neighbours: Bi1 has 8 O at 2.15 to 3.06 Å [2 more O at 3.59 to 3.68 Å]. Bi2 has 6 O at 2.18 to 2.64 Å [2 more O at 3.09 to 3.17 Å]. Zn has 4 O (2 at 1.93, 1 at 1.94 and 1 at 1.96 Å) [ZnO₄ tetrahedron, angles 102 to 120°]. B1 has 4 O at 1.46 to 1.51 Å. B2 has 3 O (2 at 1.35 and 1 at 1.41 Å). O1 and O2 have 2 B at 1.41 to 1.48 Å (128 to 144° apart) and 2 Bi at 2.64 to 2.75 Å. O3 has 1 B at 1.46 Å and 2 Bi at 2.29 and 2.42 Å. O4 has 1 B at 1.49 Å, 1 Zn at 1.93 Å (B–O–Zn 125°) and 1 Bi at 2.18 Å. O5 has 1 B at 1.51 Å, 1 Zn at 1.94 Å (B–O–Zn 121°) and 2 Bi at 2.26 and 2.66 Å. O6 has 1 B at 1.35 Å and 3 Bi (1 at 2.34, 1 at 2.53 and 1 at 3.02 Å). O7 has 1 B at 1.35 Å, 1 Zn at 1.96 Å (B–O–Zn 119°) and 1 Bi at 2.51 Å. O8 has 1 Zn at 1.93 Å and 2 Bi at 2.15 and 2.18 Å. The shortest Bi–B distance is 3.03 Å, Bi–Zn 3.52 Å and Bi–Bi 3.73 Å.", "Formation energy: −1.800 eV per atom, from rhombohedral Bi (space group R-3m), hcp Zn (space group P6_3/mmc), α-rhombohedral B (space group R-3m) and O₂ molecules.", "Magnetism: no moments survive from a start with parallel spins.", "Band gap (MS2): 2.56 eV, indirect, from Γ to the zone-boundary point k = (0, 0, 0.5). The least direct gap is 2.75 eV, at the zone-boundary point k = (0, 0, 0.5). Spin–orbit coupling, which is left out, may narrow this gap. In our tests on 266 insulators with bismuth, pooled over methods from PBE and r²SCAN to hybrids and G₀W₀, it took 0.45 eV off the gap in the median, and up to 1.7. Here k is in the reciprocal axes of the conventional cell."]}, "run_times": {"this_calculation": ["The learned potential PET-MAD, first guess at the structure, which DFT may not use (48 atoms): 22 s on 4 vCPUs (AMD EPYC).", "VASP, MS2 single point, 2 runs (48 atoms): 15 min (8 k-points, spin-polarised, light settings) and 17 min (32 k-points) on 16 vCPUs (AMD EPYC).", "The learned potential PET-OMat, finite-difference Hessian to precondition DFT's relaxation (48 atoms): 18 s on 4 vCPUs (AMD EPYC).", "VASP, MS2 relaxation (48 atoms, 8 k-points, 4 steps): 66 min on 16 vCPUs (AMD EPYC).", "VASP, MS2 single point with band energies (48 atoms, 24 k-points, bands at 70 k-points): 76 min on 16 vCPUs (AMD EPYC).", "Together these used 46 vCPU-hours."]}}